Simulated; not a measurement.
{"formula": "P2Se", "space_group": "Cm", "property": "effective masses", "method": {"name": "r²SCAN+rVV10 without spin–orbit coupling or phonons, as the bare bands' conductivity masses, averaged over each edge's carriers at 300 K", "program": "The DFT code and BoltzTraP2 26.3.1"}, "notes": ["A carrier's mass is the harmonic mean over directions.", "The distance to the next band is the least at one k-point, among the states within 0.1 eV of the edge.", "Coordinates of k are in the reciprocal axes of the conventional cell."], "caution": "Some of these results are doubtful; see the notes after them.", "values": {"electron_mass_mₑ": 0.58, "electron_masses_by_direction_mₑ": {"along b": 0.39, "at 7° from the normal to the ab plane": 0.56, "at 7° from a": 1.3}, "electron_density_of_states_mass_mₑ": 1.0, "effective_density_of_conduction_states_at_300_K_per_cm3": 2.5e+19, "conduction_bottom_at": "near k = (0, 0.38, 0)", "distance_to_the_next_conduction_band_eV": 0.66, "hole_mass_mₑ": 0.77, "hole_masses_by_direction_mₑ": {"normal to the bc plane": 0.36, "along b": 1.3, "along c": 2.6}, "hole_density_of_states_mass_mₑ": 1.1, "effective_density_of_valence_states_at_300_K_per_cm3": 2.9e+19, "valence_top_at": "zone-boundary point k = (1, 0, 0)", "distance_to_the_next_valence_band_eV": 0.83}, "structure": {"cell": {"a": 10.537, "b": 3.329, "c": 8.79, "beta": 103.4}, "sites": [["P", "2a", 0, 0, 0], ["P", "2a", 0.1804, 0, 0.9055], ["P", "2a", 0.4257, 0, 0.6462], ["P", "2a", 0.6436, 0, 0.7319], ["Se", "2a", 0.5679, 0, 0.1811], ["Se", "2a", 0.9184, 0, 0.4642]], "relaxed_in": "r²SCAN+rVV10", "starting_structure": "a calculated one from the Alexandria database"}, "ground_state": {"method": "r²SCAN+rVV10", "program": "dft", "energy_above_hull_meV_per_atom": 76, "magnetic_order": "none"}, "notes_on_the_results": {"notes": ["The gap of these bands, 0.53 eV, is well under HSE06's with spin–orbit coupling, 1.04, so their edges may be other states than the real ones, or have other shapes.", "The remaining notes are on the crystal's structure and ground state.", "At its size, the gap in r²SCAN+rVV10 is typically 20 to 40% too narrow, by our tests, and can be under half the real one."], "on_the_method": {"known_error": "These bands' gap is far from HSE06's, which our tests don't cover, and a light band's mass can then be off by a factor of two or more."}}, "run_times": {"this_property": ["r²SCAN+rVV10 single point with band energies (6 atoms, 150 k-points, bands at 111 k-points): 19 s on 4 vCPUs (Intel Xeon).", "r²SCAN+rVV10 single point with band energies, 4 runs (6 atoms, 150 k-points): from 9 s (bands at 254 k-points) to 16 s (bands at 320 k-points) on 16 vCPUs (AMD EPYC), summing to 47 s.", "BoltzTraP2, band interpolation and Boltzmann transport (6 atoms, 2 bands, 608 irreducible k-points): 8 s on 4 vCPUs (AMD EPYC).", "Together these used 14 vCPU-minutes."]}}